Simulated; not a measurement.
{"title": "The residual resistivity of Mo2N (fcc metal with ordered N in half of its octahedral holes) with vacancies on sites of N, 3.1 for each 100 of all its sites, which is 9% of its N sites", "composition, at.%": {"Mo": 68.8, "N": 31.2}, "the perfect crystal": "Mo2N (fcc metal with ordered N in half of its octahedral holes), I4_1/amd (141)", "series": ["The residual resistivity of Mo2N (fcc metal with ordered N in half of its octahedral holes) with vacancies on sites of N", "The residual resistivity of Mo2N (fcc metal with ordered N in half of its octahedral holes) with defects, about 3 for each 100 of all the crystal's sites", "The residual resistivity of nitrides with vacancies on sites of N, about 3 for each 100 of all the crystal's sites"], "method": "The Kubo–Greenwood formula, summed by our own script on the levels and velocities of plane-wave PAW DFT in VASP 6.6.1, in r²SCAN, PBEsol and LDA, all on structures that PBEsol relaxed at 520 eV on 2×2×2 k-points. Each method has one self-consistent run on each cell, on 8 other inequivalent k-points, at 400 eV, with a Gaussian smearing of 0.1 eV and the PBE PAW datasets N and Mo. The runs have no spin, and no moments were tried. A periodic cell conducts perfectly by itself, so each one's conductivity, as a mean over directions, was summed with an added scattering rate η of 0.1 to 0.5 eV (a Lorentzian's half width), and fitted to 1/(ρ + aη) + cη. The result is the cells' mean ρ, and the extrapolation is our own. The atoms are at rest, so it leaves out phonons, as well as grain boundaries, surfaces, spin–orbit coupling and localisation beyond the cell.", "structures found by": "Three supercells of different shapes each had 128 Mo and 64 N sites. In each, 6 random N atoms were taken out. Each cell was shaken and relaxed on the learned potential PET-MAD, and PBEsol then relaxed its atoms and its cell. The disorder is frozen in, and wasn't annealed. We didn't calculate whether the crystal would hold so much, or would hold it in this form, so a real film may instead have other defects, clusters or a second phase.", "our tests": "We compared about 680 of our results with about 3 defects for each 100 sites, in PBEsol, with the dilute limit by another method and program, which they needn't match exactly. In hosts with ample carriers, about 530 defects with no spin gave a median of 0.99 times that limit, with four fifths between 0.78 and 1.22 times, and all between 0.3 and 2.5. Another 70 weak scatterers, whose limit is under 5 µΩ·cm, gave 0.8 to 2.3 times, and 34 that were run with spin 0.2 to 1.9. In semimetals and other hosts with few carriers, 46 gave 0.1 to 3.3 times. That leaves out the cases that we call unresolved and ten whose guests lay in another place, and no larger amount was compared. The functionals share these errors, so their spread is no bound on them.", "lab check": "This method narrowly passed its lab check on crystals. r²SCAN (or PBEsol, for three with moments) was off by a factor of 1.32 on average, where our limit for passing is 1.35, against the measured residual resistivities of 21 crystals with 2 to 26% of vacancies or solutes. It gave 0.6 to 1.3 times the measured value, but 3.5 times for one nitride whose perfect crystal is unstable. It put in the right order all ten pairs that differ only in amount, and whose measured values differ by over 20%. None had interstitials or exchanged atoms, and none was of NiAl, TiN, Ru, Mo, Rh or Ir.", "doubts": ["Some of these results are doubtful; see the notes after them."], "results": {"r²SCAN": {"the residual resistivity, in µΩ·cm": 56.5, "the same from each cell alone, µΩ·cm": [50.1, 57.6, 61.7], "the same from η of 0.2 to 0.6 eV, µΩ·cm": 60.9, "the same for the perfect crystal, which should give zero, µΩ·cm": 6.6, "states at the Fermi level, per eV and atom": 0.54, "the perfect crystal's states there": 0.51}, "PBEsol": {"the residual resistivity, in µΩ·cm": 55.4, "the same from each cell alone, µΩ·cm": [49.0, 57.1, 60.2], "the same from η of 0.2 to 0.6 eV, µΩ·cm": 59.9, "the same for the perfect crystal, which should give zero, µΩ·cm": 7.0, "states at the Fermi level, per eV and atom": 0.57, "the perfect crystal's states there": 0.54}, "LDA": {"the residual resistivity, in µΩ·cm": 55.4, "the same from each cell alone, µΩ·cm": [48.9, 57.1, 60.1], "the same from η of 0.2 to 0.6 eV, µΩ·cm": 59.8, "the same for the perfect crystal, which should give zero, µΩ·cm": 7.0, "states at the Fermi level, per eV and atom": 0.57, "the perfect crystal's states there": 0.54}}, "the methods' range, as % of their mean": 2, "the resistivity over the number of defects for each 100 of all the sites, µΩ·cm": {"r²SCAN": 18, "PBEsol": 18, "LDA": 18}, "each element's rough share of the states at the Fermi level within the atoms' spheres, in r²SCAN, %": {"Mo": 96, "N": 4}, "the relaxed cells, in PBEsol": {"density, g/cm³": 9.7, "the perfect crystal's density, g/cm³": 9.58, "swelling over the perfect crystal with as many sites, % by volume (unsure by 0.5 points or more)": -1.8, "the largest principal strain of any cell against the perfect crystal, at equal volumes, % (unsure by up to 2 points)": 1.9, "rms move of the atoms from their sites, Å": 0.08, "shortest and typical distance from an atom of the first element to the nearest of the second, Å": {"N–N": [2.76, 2.82], "N–Mo": [2.06, 2.08], "Mo–Mo": [2.64, 2.73]}}, "the first cell": {"vectors, Å": [[-6.29, -10.483, -3.991], [10.492, -6.292, -3.998], [2.09, -6.275, 11.944]], "atoms, Å": [["N", 2.1, -14.67, -4.03], ["N", 2.14, -18.87, 3.9], ["N", 2.1, -16.76, 6.02], ["N", 4.21, -16.76, 0.06], ["N", 4.19, -14.68, 1.92], ["N", 6.3, -14.7, -4.03], ["N", 6.31, -12.58, -1.95], ["N", 6.29, -16.77, 5.99], ["N", -4.18, -12.59, 0.02], ["N", 6.31, -16.8, -2.12], ["N", -2.08, -10.46, -4.04], ["N", -2.1, -8.39, -1.98], ["N", -2.1, -12.57, 5.95], ["N", -0.01, -12.57, 0.02], ["N", -0.01, -10.48, 1.87], ["N", 2.11, -10.52, -4.04], ["N", 2.08, -8.4, -1.96], ["N", 2.03, -14.65, 3.99], ["N", 2.08, -12.56, 5.92], ["N", 4.18, -12.57, 0.04], ["N", 4.18, -10.48, 1.89], ["N", 6.3, -10.52, -4.1], ["N", 6.29, -8.37, -1.97], ["N", 6.28, -14.72, 4.02], ["N", 6.29, -12.55, 5.96], ["N", 8.41, -12.6, 0.04], ["N", 8.4, -10.48, 1.89], ["N", -2.1, -10.53, 4.07], ["N", 8.4, -14.69, 1.91], ["N", -0.01, -8.39, -0.06], ["N", -0.01, -10.49, 10.0], ["N", 2.07, -10.45, 4.07], ["N", 2.09, -8.37, 5.91], ["N", 4.17, -8.4, 0.0], ["N", 4.17, -6.24, 1.96], ["N", 4.15, -12.58, 7.86], ["N", 2.09, -4.2, -1.9], ["N", 6.29, -10.46, 4.03], ["N", 6.29, -8.35, 5.9], ["N", 8.38, -8.4, 0.03], ["N", 2.11, -16.73, -2.11], ["N", 8.39, -12.59, 7.86], ["N", 6.29, -4.16, -1.89], ["N", 10.54, -10.47, 4.0], ["N", 4.21, -18.86, 1.92], ["N", 0.01, -4.22, -0.05], ["N", 0.03, -2.13, 1.97], ["N", -0.01, -8.41, 8.03], ["N", 10.49, -12.56, 5.98], ["N", 2.09, -6.27, 4.04], ["N", 2.12, -4.19, 5.92], ["N", 4.21, -4.18, -0.04], ["N", 4.2, -8.34, 8.01], ["N", -2.09, -16.75, 6.0], ["N", 0.0, -16.73, 0.07], ["N", -0.01, -14.65, 1.93], ["N", -4.18, -16.72, 7.93], ["N", 4.2, -14.65, -5.95], ["Mo", 2.11, -14.62, -1.93], ["Mo", 4.2, -14.64, -3.84], ["Mo", 4.19, -14.66, -0.17], ["Mo", 2.1, -14.66, 1.9], ["Mo", 2.09, -18.85, 6.0], ["Mo", 4.24, -18.87, 4.02], ["Mo", 2.13, -12.59, -3.93], ["Mo", 0.0, -12.57, -2.06], ["Mo", 4.21, -16.78, 2.15], ["Mo", 6.3, -16.73, -0.02], ["Mo", 6.29, -16.83, 3.9], ["Mo", 4.2, -16.79, 5.79], ["Mo", 6.3, -14.67, -1.93], ["Mo", -2.1, -8.34, 0.15], ["Mo", -2.08, -8.39, 3.83], ["Mo", 6.29, -14.65, 1.91], ["Mo", 4.2, -12.57, -6.05], ["Mo", -2.1, -12.6, 8.02], ["Mo", 6.3, -12.6, -4.07], ["Mo", 4.16, -12.58, -2.06], ["Mo", -4.2, -12.58, 2.14], ["Mo", -2.1, -12.56, -0.12], ["Mo", -2.09, -12.66, 3.85], ["Mo", 6.3, -18.88, 2.06], ["Mo", -2.09, -10.53, -1.95], ["Mo", 0.01, -10.51, -3.82], ["Mo", 0.0, -10.49, -0.22], ["Mo", -2.1, -10.45, 1.96], ["Mo", -2.11, -14.66, 5.91], ["Mo", -0.07, -14.66, 4.04], ["Mo", -0.01, -14.6, 7.88], ["Mo", -4.19, -8.35, -2.14], ["Mo", -0.02, -12.57, 2.14], ["Mo", 2.1, -12.56, -0.09], ["Mo", 2.08, -12.57, 3.83], ["Mo", -0.01, -12.58, 6.05], ["Mo", 2.1, -10.51, -1.94], ["Mo", 4.2, -10.49, -3.84], ["Mo", 4.2, -10.49, -0.2], ["Mo", 2.08, -10.44, 1.97], ["Mo", 2.08, -14.67, 6.09], ["Mo", 4.18, -14.69, 4.01], ["Mo", 4.2, -14.67, 7.89], ["Mo", -0.01, -8.4, -2.17], ["Mo", 4.18, -12.57, 2.14], ["Mo", 6.29, -12.58, 0.12], ["Mo", 6.28, -12.58, 3.87], ["Mo", 4.19, -12.6, 5.8], ["Mo", 6.29, -10.49, -2.0], ["Mo", 8.41, -10.5, -3.83], ["Mo", 8.43, -10.5, -0.19], ["Mo", 6.29, -10.47, 1.94], ["Mo", 6.28, -14.66, 6.08], ["Mo", 8.39, -14.68, 4.01], ["Mo", 6.3, -8.41, -4.06], ["Mo", 4.2, -8.39, -2.09], ["Mo", 8.38, -12.58, 2.13], ["Mo", 0.0, -6.29, 3.93], ["Mo", 10.49, -12.57, 3.9], ["Mo", 8.39, -12.59, 5.78], ["Mo", -2.1, -10.5, 6.16], ["Mo", -0.02, -10.45, 3.98], ["Mo", -0.01, -10.51, 7.9], ["Mo", 8.39, -16.85, 5.76], ["Mo", -0.01, -8.36, 2.04], ["Mo", 2.08, -8.32, 0.14], ["Mo", 2.08, -8.37, 3.81], ["Mo", 0.0, -8.38, 5.93], ["Mo", -2.1, -6.29, -2.07], ["Mo", 2.04, -12.58, 8.01], ["Mo", 0.0, -6.3, 0.07], ["Mo", 8.44, -12.59, -2.06], ["Mo", 2.05, -10.48, 6.16], ["Mo", 4.17, -10.47, 3.99], ["Mo", 4.19, -10.49, 7.95], ["Mo", 2.08, -10.49, 9.79], ["Mo", 4.18, -8.36, 2.08], ["Mo", 6.29, -8.36, 0.11], ["Mo", 6.29, -8.36, 3.82], ["Mo", 4.19, -8.36, 5.91], ["Mo", 2.13, -6.28, -1.98], ["Mo", 6.28, -12.56, 8.05], ["Mo", 4.19, -6.29, -0.12], ["Mo", 2.06, -6.29, 1.93], ["Mo", 6.28, -10.47, 6.12], ["Mo", 8.39, -10.48, 3.99], ["Mo", 8.38, -10.48, 7.95], ["Mo", 4.2, -4.21, -2.14], ["Mo", 8.41, -8.37, 2.1], ["Mo", 10.48, -8.37, 0.06], ["Mo", 4.19, -18.87, -0.18], ["Mo", 2.09, -18.87, 1.83], ["Mo", 6.31, -6.26, -1.99], ["Mo", 10.49, -12.55, 8.07], ["Mo", 8.42, -6.29, -0.19], ["Mo", 6.31, -6.26, 1.96], ["Mo", 10.5, -10.46, 6.09], ["Mo", -4.13, -14.66, 4.03], ["Mo", 6.29, -20.9, 3.89], ["Mo", 2.12, -14.67, -6.14], ["Mo", 0.0, -4.24, 2.05], ["Mo", 2.11, -4.17, 0.18], ["Mo", 2.08, -4.19, 3.8], ["Mo", 10.49, -10.47, 1.91], ["Mo", 10.5, -14.67, 6.1], ["Mo", 2.1, -8.38, 8.01], ["Mo", 0.01, -2.1, -0.1], ["Mo", 8.4, -8.4, -2.06], ["Mo", 2.11, -6.27, 6.15], ["Mo", 4.2, -6.29, 4.05], ["Mo", -2.1, -16.7, 3.9], ["Mo", 2.1, -6.28, 9.82], ["Mo", 4.2, -4.13, 2.05], ["Mo", 0.01, -14.59, -3.79], ["Mo", 0.02, -14.64, -0.19], ["Mo", -2.09, -14.67, 2.05], ["Mo", 4.17, -8.38, 10.08], ["Mo", 6.28, -8.37, 7.99], ["Mo", -2.1, -12.57, -3.95], ["Mo", -4.16, -12.57, -2.08], ["Mo", -0.03, -16.74, 2.16], ["Mo", 2.1, -16.77, 0.0], ["Mo", 2.1, -16.76, 3.92], ["Mo", -0.01, -16.75, 5.8], ["Mo", 4.21, -16.77, -5.93], ["Mo", -4.18, -10.5, -3.85], ["Mo", -4.18, -10.49, -0.22], ["Mo", 4.21, -16.76, -2.04]]}, "notes_on_the_results": {"doubts": ["The perfect crystal should give zero, but gives 6.6 µΩ·cm in r²SCAN, 7.0 µΩ·cm in PBEsol and 7.0 µΩ·cm in LDA, as the fit can take low transitions between a crystal's own bands for scattering, and a distorted host may truly scatter. This value may be too high by about as much.", "Even with no defects, the shaken crystal's atoms ended 0.11 Å (rms) from the sites that another functional gave, so the host is unstable, or its structure depends on the functional. Its own distortion is in these values and in the perfect crystal's.", "Even the perfect crystal changed its shape by 3% as it relaxed, from the one that another functional gave, and so may no longer have the named structure."]}, "run_times": ["relaxations with the learned potential PET-MAD, and not DFT, 4 runs (186 to 192 atoms): 38 to 107 s each on 4 vCPUs (AMD EPYC).", "PBEsol relaxation, in VASP, 4 runs (186 to 192 atoms): 1,771 to 5,823 s each on 32 vCPUs (AMD EPYC, Intel Xeon).", "r²SCAN single point with optical matrix elements, in VASP, 6 runs (186 to 192 atoms): 1,246 to 2,507 s each on 32 vCPUs (AMD EPYC, Intel Xeon).", "PBEsol single point with optical matrix elements, in VASP, 6 runs (186 to 192 atoms): 1,012 to 2,856 s each on 32 vCPUs (AMD EPYC, Intel Xeon).", "LDA single point with optical matrix elements, in VASP, 6 runs (186 to 192 atoms): 1,102 to 1,664 s each on 32 vCPUs (AMD EPYC, Intel Xeon)."]}